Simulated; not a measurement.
{"formula": "TiSi2O6", "space_group": "Pbca", "property": "spin–orbit splittings at the band edges", "method": {"name": "r²SCAN with spin–orbit coupling", "program": "dft", "known_error": "In our tests on 11 semiconductors with no atom heavier than tellurium, r²SCAN's split-off energies were typically 5% under the measured ones (in Carrier and Wei, arXiv:cond-mat/0403409), while its gaps are usually too narrow, and its spin splittings have had only one test against measurement (Sakano et al., arXiv:1205.3005)."}, "notes": ["The bands, and so the gap, were made self-consistent with spin–orbit coupling, with no atom moved.", "The crystal has an inversion, which with time reversal keeps every level twofold, so no band's spins are split.", "Coordinates of k are in the reciprocal axes of the conventional cell.", "The remaining notes are on the crystal's structure and ground state.", "In a wide-gap oxide of Ti, V, Nb, Ta, Mo or W, the gap in r²SCAN is typically 0 to 15% below the measured edge of absorption, by our tests."], "structure": {"cell": {"a": 5.283, "b": 18.02, "c": 8.744}, "sites": [["Ti", "8c", 0.1063, 0.126, 0.1407], ["Si", "8c", 0.0595, 0.7251, 0.6655], ["Si", "8c", 0.2096, 0.0239, 0.8336], ["O", "8c", 0.0218, 0.6944, 0.4927], ["O", "8c", 0.0763, 0.6837, 0.1779], ["O", "8c", 0.0437, 0.5544, 0.747], ["O", "8c", 0.177, 0.1955, 0.7351], ["O", "8c", 0.2045, 0.5671, 0.3184], ["O", "8c", 0.2167, 0.0552, 0.0075]], "relaxed_in": "r²SCAN", "starting_structure": "a calculated one from the Materials Project"}, "values": {"r²SCAN_gap_without_the_coupling_eV": 3.84, "r²SCAN_gap_with_the_coupling_eV": 3.84, "valence_top_at": "near k = (0, 0.17, 0)", "conduction_bottom_at": "near k = (0, 0, 0.46)", "valence_spin_splitting_meV": 0, "valence_spin_splitting_coefficient_α_eV_Å": 0, "conduction_spin_splitting_meV": 0, "conduction_spin_splitting_coefficient_α_eV_Å": 0}, "ground_state": {"method": "r²SCAN", "program": "dft", "energy_above_hull_meV_per_atom": 28, "magnetic_order": "none"}, "notes_on_the_results": {"notes": ["Without the coupling, neither edge is a threefold level that lies clear of the other bands, so no split-off energy is given."]}, "run_times": {"this_property": ["r²SCAN+SOC single point with band energies (72 atoms, 12 k-points, with a search for the band edges over many further k-points): 52 s on 16 vCPUs (AMD EPYC)."]}}